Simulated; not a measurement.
{"property": "XPS core-level shifts at a defect", "host": "zinc-blende AlAs", "formula": "AlAs", "space_group": "F-43m", "defect": "Be on a site of Al next to a vacancy of As", "symbol": "Be_Al–v_As(+2)", "charge": 2, "series": ["Core-level shifts of Be in zinc-blende AlAs", "Core-level shifts of the host's atoms around a guest on a site of Al next to a vacancy of As in zinc-blende AlAs"], "method": "Every value is calculated by DFT, and not measured, in the plane-wave PAW program VASP 6.6.1. The cell has 216 sites, on a lattice from r²SCAN in our DFT code, with one mean-value k-point, a cutoff of 320 eV and the PAW files Al_GW, As_GW and Be_GW. The start is the lowest state of this charge in an earlier search of many sites, shapes and spins, in r²SCAN and HSE06. Its relaxation is in the meta-GGA r²SCAN, as a closed shell. That state's bonds, charges and core levels are used to choose at most three atoms, within 5.5 Å of the defect. On that structure, r²SCAN, the screened hybrid HSE06 and the GGA PBEsol give each one's binding energy as the difference of two total energies (ΔSCF), without and with a whole core hole. Its electron leaves the cell, the valence electrons relax, and the atoms and the other core electrons are held. The hole has no spin, and there is no spin–orbit coupling. Such an energy holds a constant of the PAW file, so only its shift is given, from a reference in the same supercell. Our own code aligns each cell with the perfect one by its far atoms' core levels, and takes out the potential of a charged defect's images, as Kumagai and Oba's point charges (Phys. Rev. B 89, 195205) in the crystal's calculated static permittivity. Bader charges are from critic2, with the smooth valence density summed in the whole density's basins, so they can differ from all-electron ones. The warm-ups start from neutral atoms' density, which in a charged cell draws a harmless warning from VASP's mixer (BRMIX).", "definitions": "A positive shift is to a higher binding energy. It's that between two peaks of one sample, with one Fermi level, in the limit of few defects. A defect that moves the Fermi level also moves all the peaks together, which isn't counted. A charged defect's own potential is counted, with no screening by free carriers or by a nearby defect of the other sign. The initial-state part is from the Kohn–Sham core level in the ground state, and the screening part is the rest, which is negative where the electrons screen the hole better than at the reference. The final state is the one that an SCF with a closed shell reached, and there are no satellites, widths or intensities. Few atoms lie beside a dilute defect, so a shift doesn't show that its peak could be seen. A small v is a vacancy.", "lab_check": "This method missed its lab check, whose mark was a mean miss of 25%. On 36 shifts of a host's atom with one or two known bonds changed, r²SCAN's mean miss was 0.63 eV, or 56% of the measured shifts' mean size (59% in HSE06 and 52% in PBEsol). Of the 34 that were measured at 0.3 eV or more, it gave 33 the right sign and 1 almost no shift, but it gave the smaller shift of Si–H in silicon the wrong sign. All are lines of O, C, Si, Ge or As, so no metal's line was checked, and none was measured at a lone defect in a bulk crystal. They are of the same bond at a surface, at an interface or in a film, where its strain, screening and charge differ. Our shift was too large in 13 of the 14 where our defect was charged (mostly O–H), and too small in 15 of the 22 where it was neutral. On 6 shifts between two forms of a guest, mostly in heavily doped or implanted samples, r²SCAN's mean miss was 2.55 eV (89%), with every sign right. Most of that miss is from two shifts in SiO₂ between forms of opposite charge, which it made about 2.5 times too large.", "known_error": "In our tests in r²SCAN, a cell about twice as large moved 35 shifts at 16 charged defects by a mean 0.02 eV (1.5% of their mean size) and at most 0.08, and 12 shifts at 6 neutral ones by a mean 0.04 eV (6%) and at most 0.15, at a deep defect in silicon. A cutoff of 600 eV with harder PAW files for the light elements moved 20 shifts by a mean 0.01 eV (0.7%). Like atoms' core levels in the perfect cells differ by up to 0.04 eV, and mostly by under 0.01, so a shift of under 0.1 eV means little. Searching 61 defects again, with three times the random moves, found a lower state at 7 of their 183 stable charges (4%).", "notes": ["With one k-point, atoms that should be alike beside a deep defect in silicon can differ in their places and shifts, and the most shifted of them is the one given. This host has shown the same error.", "For Be 1s, r²SCAN's initial-state shifts are rough, and so are its screening parts. The whole shifts aren't affected.", "This PAW file for As freezes the shallow 3d shell that holds the hole, which can put its shifts off, above all beside O or F. ", "In our tests on a few gas molecules, the frozen core of this PAW file for Al put two Al 2p shifts a mean 0.15 eV (12%) off all-electron ΔSCF's in PySCF."], "lines": [{"line": "Be 1s", "atom": "Be1", "which": "the defect's own Be", "neighbours_in_r²SCAN": "3 As at 2.21 Å", "Bader_charge_in_r²SCAN_e": 1.54, "against": "the line of Be_Al(-1) in the same crystal", "note": "With the hole in the reference the far atoms feel only part of the charge that they do of a hole in the perfect crystal (73% in r²SCAN). So some charge may have fallen towards that hole, or another final state may lie close by, and this shift is less sure.", "shift_eV": {"r²SCAN": 1.36, "HSE06": 1.39, "PBEsol": 1.29}, "agreement_between_methods": "The three methods agree on the sign. They span 0.10 eV, or 7% of their mean size.", "alignment_and_images_included_in_r²SCAN_eV": 0.63, "reference_sites_in_r²SCAN": [{"neighbours": "4 As at 2.31 Å", "Bader_charge_e": 1.53}]}, {"line": "As 3d", "atom": "As2", "which": "the As whose bonds the defect changes most, or one of several such, which is on or near a site of its own, 2.2 Å from the nearest part of the defect", "neighbours_in_r²SCAN": "1 Be at 2.21 Å and 3 Al at 2.45 to 2.48 Å", "Bader_charge_in_r²SCAN_e": -2.04, "against": "the line of As in the perfect crystal", "shift_eV": {"r²SCAN": 0.39, "HSE06": 0.4, "PBEsol": 0.39}, "agreement_between_methods": "The three methods agree on the sign. They span 0.01 eV, or 3% of their mean size.", "parts_in_r²SCAN_eV": {"initial_state": 0.36, "screening": 0.03}, "alignment_and_images_included_in_r²SCAN_eV": 0.38, "reference_sites_in_r²SCAN": [{"neighbours": "4 Al at 2.46 Å", "Bader_charge_e": -1.99}]}, {"line": "Al 2p", "atom": "Al6", "which": "the Al whose bonds the defect changes most, or one of several such, which is on or near a site of its own, 3.0 Å from the nearest part of the defect", "neighbours_in_r²SCAN": "3 As at 2.39 Å", "Bader_charge_in_r²SCAN_e": 1.89, "against": "the line of Al in the perfect crystal", "shift_eV": {"r²SCAN": 1.15, "HSE06": 1.24, "PBEsol": 1.06}, "agreement_between_methods": "The three methods agree on the sign. They span 0.18 eV, or 16% of their mean size.", "parts_in_r²SCAN_eV": {"initial_state": 1.2, "screening": -0.05}, "alignment_and_images_included_in_r²SCAN_eV": 0.37, "reference_sites_in_r²SCAN": [{"neighbours": "4 As at 2.46 Å", "Bader_charge_e": 1.99}]}], "structure_in_r²SCAN": {"shape": "One Be lies 0.59 Å from a 4-fold site of Al, with 3 As at 2.21 Å. A 4-fold site of As is empty, 3.05 Å from the Be.", "largest_force_eV_per_Å": 0.03, "triplet_above_the_closed_shell_at_this_structure_and_k_point_eV": 1.33, "nearest_and_most_shifted_atoms": {"columns": "atom, x, y and z (Å from the defect's middle), Bader charge (e), and initial-state shift (eV; Al 2p, As 3d and Be 1s) from its own site in the perfect crystal, or for one of the defect's own atoms from its reference", "rows": ["As2 1.895 -1.894 -0.804 -2.04 +0.36", "As3 1.895 0.804 1.895 -2.04 +0.36", "As4 -0.807 -1.894 1.894 -2.04 +0.36", "Al5 0.887 2.636 -2.635 +1.89 +1.20", "Al6 -2.635 -0.888 -2.636 +1.89 +1.20", "Al7 -2.635 2.636 0.888 +1.89 +1.20", "Al8 0.532 -3.370 3.370 +1.99 +0.35", "Al9 3.370 -3.371 0.534 +1.99 +0.35", "Al10 3.370 -0.534 3.372 +1.99 +0.35", "Al11 0.571 -3.391 -2.224 +2.00 +0.50", "Al12 0.571 2.224 3.392 +2.00 +0.50", "Al13 -2.225 -0.570 3.392 +2.00 +0.50", "Al14 3.393 -0.569 -2.225 +2.00 +0.50", "Al15 3.393 2.225 0.570 +2.00 +0.50", "Al16 -2.225 -3.392 0.570 +2.00 +0.50", "As17 -0.921 3.745 -3.745 -1.99 +0.82", "As18 -3.748 3.743 -0.920 -1.99 +0.82", "As19 -3.748 0.920 -3.743 -1.99 +0.82", "As20 -0.828 3.735 1.997 -1.98 +0.77", "As21 -0.828 -1.997 -3.734 -1.98 +0.77"]}, "references": {"Be_Al(-1)": "One Be lies on a 4-fold site of Al, with 4 As at 2.31 Å."}, "primitive_cell_Å": ["2.8394 -2.8394 0.0000", "-2.8394 0.0000 -2.8393", "2.8394 2.8394 0.0000"], "supercell_matrix": [[-3, -6, -3], [-3, 0, 3], [-3, 0, -3]], "nearest_image_Å": 17}, "run_times": ["r²SCAN relaxation in VASP, with core levels and a triplet's single point, 2 runs (215 to 216 atoms): 787 to 1,387 s each on 16 vCPUs (AMD EPYC, Intel Xeon).", "r²SCAN relaxation of the perfect cell in VASP, with core levels (216 atoms): 472 s on 16 vCPUs (AMD EPYC).", "r²SCAN single point in VASP, and its Bader charges in critic2, 3 runs (215 to 216 atoms): 259 to 387 s each on 16 vCPUs (AMD EPYC).", "r²SCAN single points without a core hole and with each, in VASP, from a semilocal warm-up, 4 runs (215 to 216 atoms): 641 to 1,561 s each on 16 vCPUs (AMD EPYC).", "HSE06 single point without a core hole, in VASP, from a semilocal warm-up, 3 runs (215 to 216 atoms): 947 to 1,664 s each on 16 vCPUs (AMD EPYC, Intel Xeon).", "HSE06 single point with a core hole, in VASP, from a semilocal warm-up, 6 runs (215 to 216 atoms): 1,265 to 1,848 s each on 16 vCPUs (AMD EPYC, Intel Xeon).", "PBEsol single points without a core hole and with each, in VASP, from a semilocal warm-up, 4 runs (215 to 216 atoms): 235 to 655 s each on 16 vCPUs (AMD EPYC, Intel Xeon).", "PBEsol single point without a core hole, in VASP, from a semilocal warm-up (216 atoms): 310 s on 16 vCPUs (AMD EPYC)."]}